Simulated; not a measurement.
{"film": "Pt", "face": "Pt(111)", "precursor": "Pt(CH3)2(CO)2", "co_reactants": ["(CH3)2NNH2"], "about": "A calculated cycle of thermal atomic layer deposition (ALD), in growth on one face of the film itself, so it says nothing of nucleation on another material. Its values are calculated, and use a measurement only where they say so. The precursor and the process may never have been tried, and volatility wasn't calculated. * marks an adsorbed species, (g) a gas and (s) a solid. Formulas show which atoms are joined, and no multiple bonds.", "caveat": "In rev-vdW-DF2's tests of this slab with Cl, CO and an adatom, a finer k-mesh than the energies' moved an energy of adsorption by up to 0.02 eV (1.5%), a wider cell (where the site was the same) by 0.03 eV (1.7%), and more held layers by 0.04 eV (2.7%), where the percentages are of those energies' mean size.", "series": ["Thermal ALD on Pt(111) with (CH3)2NNH2, in which the metal's precursor changes", "Thermal ALD on Pt(111) from Pt(CH3)2(CO)2, in which the co-reactant changes", "Thermal ALD from Pt(CH3)2(CO)2 and (CH3)2NNH2, in which the film or its face changes"], "conditions": "Pt(CH3)2(CO)2 at 10 Pa for 2 s, then (CH3)2NNH2 at 100 Pa for 10 s, each followed by 5 s in vacuum.", "method": {"slab": "The slab was cut from the crystal at rev-vdW-DF2's lattice (a = 3.954 Å), and is 6.8 Å thick, with its lowest 50% of atoms held.", "dft": "Plane-wave PAW DFT in our DFT code. Each adsorbed fragment and each step was calculated alone on a slab about 11 to 14 Å wide. Learned potentials proposed poses and paths, and rev-vdW-DF2 gave the structures and the adsorbates' harmonic vibrations. r²SCAN+rVV10, optB88-vdW and RPBE are single points on those. optB88-vdW is close kin to rev-vdW-DF2, so their agreement shows little. RPBE has no dispersion, and can leave a molecule unbound on those structures, which acts as a false barrier to its landing, so its kinetics means little for bulky precursors.", "network": "The steps were listed by rule: the loss of each ligand, the scissions of small fragments, chosen transfers of H and of ligands, and the ways to volatile products. A step outside that list may be faster. A metal complex or silane that any of our cycles doses is taken only in the pose in which it lands, even where a step makes it on the face. Some have a form that is lower by 0.2 to about 2 eV, so such a step can be far too slow. A larger ligand breaks down only by the one or two routes that a rough search with the learned potential PET-MAD found easiest, and takes H in one order. That choice matters: for one Ru precursor, adding other cycles' carbon fragments cut the growth 7 to 600 times, and the precursor's own deposition thousands of times.", "rates": "Harmonic transition-state theory, on the adsorbates' own modes less a saddle's lowest, with those under 50 cm⁻¹ raised to that, and ideal gases with their full entropy. There's no tunnelling, and equivalent paths count once. Diffusion and a molecule's landing in its adsorbed state are assumed to have no barrier. An atom joins or leaves a solid, with no barrier, as a bare adatom. On a flat face a lone one usually lies well above the solid, so the last ligand may leave more easily at a real step or island. A metal atom can also do so with one of the face's O, as at a kink, and in a further run with one halogen. Either can give etching, which may or may not be real. Where DFT's layers of a compound film's own elements, or of Al or Zn, gather into islands, atoms also pass straight between those and the solids, which can speed etching as well as growth, though a step's values are a lone adatom's. Other atoms first have to leave theirs.", "simulation": "Our own mean-field rate equations, with 15 sites a nm² and nothing fitted to measurements, ran from the clean face for up to 100 cycles. Residues can go on building up for thousands, so even a growth that isn't marked as still changing may later fall, or stop. By-products never return, one with a metal, Si or B but no C or H leaves no faster than its vapour pressure in that functional allows (where it isn't also a reactant, and the calculated solids and 100 Pa of O2 can make it up; RPBE's is often many powers of ten above the others', and can give false etching), and the face keeps its structure. In a cycle, residues stay on top and block the face, and a solid that their chemical potentials favour is only noted. The precursor was also run by itself, on the steps that all its cycles on this face share, and once more with its metal's carbides, nitrides, oxides and phosphides free to grow and one atomic layer of the film within reach. Any carbon of its own can also become graphite, with no barrier, in a third such run, and in no other. In those three its own O, and its N except on a nitride, are crowded as its other fragments are. No other solid has a surface of its own, so the model can miss the growth of an oxide that ends a real window. The cycles ended sooner only where they repeated exactly, or were very slow to integrate. Any others are marked as still changing if their deposit varied by over 5% plus 0.005 atoms a nm² in the last 30, unless they swing. A swing's mean can depend on the time steps. Bare foreign adatoms that are under 1e-20 a site name no solid, unless the face also holds islands of them, or bare carbon chains.", "crowding": "A fragment's binding weakens as in DFT's layers of it, or of one with the same two or more atoms other than H, and steeply beyond the densest, which a small cell can make too sharp for a large ligand. Any other, and NH3, is raised by the layer's spreading pressure times its van der Waals footprint, and if it's volatile by at most its binding. Any attraction in DFT's layers is left out, unless single atoms gather into islands. A gas with a calculated vapour pressure counts as volatile above 1e-4 Pa, a sharp switch that can itself start or stop the growth. Only this cycle's own layers lend their curves, so another cycle on this face may crowd the same fragment differently. A molecule that may lie on top of the layer takes almost no room, so one that evaporates slowly can pile up past a layer. A metal complex's saddle is raised as its reactants are, and any other by the mean of its two sides. There are no hydrogen bonds between unlike species, so NH3 and H2O are hindered too much. In 5678 of our rev-vdW-DF2 calculations of a fragment or a saddle in a layer of another, made after this rule was chosen, the mean rise was 0.52 eV, and 0.80 eV by this rule, whose mean error was 0.50 eV (77% of the rises' mean size). 40% of those layers were of O, CO, Cl or F, and 75% on pure metals. A full layer can jam, since a step's products need their whole size in it, which can give a false lack of growth. Growth can be very sensitive to those sizes: making one residue 7% smaller cut one cycle's a hundredfold, and giving fragments that differ only in H their own sizes, in place of one, moved some onsets by over 200 K, in several functionals alike. The model also assumes that H crowds only H, that bare metal atoms crowd only each other, that a co-reactant's own O, N, halogen, Si, B, Al or Zn species crowd only each other (but for O beside a halide or oxide precursor), and that all the rest crowd each other. In DFT's layers those groups do crowd each other. The assumption stands in for a real layer's defects and for reactions on top of it, so the groups' amounts can add up to more than a real face holds. One further run has a single group. Where a layer was calculated in two cells, and its lone fragment binds more strongly in the wider one than in the narrower, that gain is left out, as is any smaller repulsion."}, "checks_against_measurements": ["This model missed our pass mark against published processes (70% of each outcome right, and temperatures within 50 K, better than guessing their median and 75% in order). So did an earlier version, whose cases guided its changes. It ran at its own doses, on flat faces, and is fitted to no case, but wasn't built blind to any. Growth counted, self-limited or not, at any temperature that the paper tried, unless one foreign solid stayed favoured. The figures are rev-vdW-DF2's. Its new cases are too few for a pass. Of 6 processes that grew the metal, it grew it in 3, but all of those are just old cases with one more dose. In 6 that grew an oxide or a nitride, it grew no metal, but nothing else either. For 7 precursors, its temperatures of decomposition were a mean 219 K from the published ones (42% of the absolute temperature; +162 K with its sign), or 120 K (23%; +40 K) if their carbon can become graphite, against 85 K for guessing their median. Many of the published ones are only upper bounds, and one is disputed. On the old cases, which are no test of the changes, it grew the metal in 19 of the 24 that did (RPBE in 4, and rev-vdW-DF2 in 2 if every adsorbate crowds every other), and wrongly in 3 of the 11 that didn't. It was off by 78 K (16%; +58 K) in 18 lowest reported temperatures of growth, against 47 K for guessing, and by 267 K (50%; +255 K) in 8 of decomposition, or 126 K (24%; +37 K) with graphite, against 86 K. Temperatures outside 50 to 650 °C count as those ends, and without graphite 9 of the 15 precursors didn't decompose below 650 °C. Most of the processes that grew the metal burn the ligands of Ru, Rh or Ir, and none confirms the model's growth from a chloride, or of a silicide or an aluminide.", "The model also missed our pass mark on published processes for Co, Cu, Ni, Pt, W and four nitrides, with no silicide or aluminide among them. They were listed beforehand, but the model was then changed after runs on closely related cycles, and a few weren't calculated. In rev-vdW-DF2 it grew the metal in 13 of 15 that did (7 if every adsorbate crowds every other, and 4 in RPBE), though two of those were only a Cu precursor's own decomposition. The count stayed at 13 until more of nitrogen's steps were added, which made it 14, but that came after these results had been seen, so the gain is no test. It grew the metal in just 2 of 12 more that had been set aside as poorer tests. It grew a conducting nitride in 2 of 10 that did, and only from 450 °C. Of 28 that gave an oxide, another nitride or nothing, it wrongly grew the conductor in 11 (4 with that crowding), and nothing in 14. With O₂ or O₃ as the only co-reactant, all 12 processes of Co, Cu, Ni and W really gave oxides, but it gave the metal in 7. It was off by a mean 122 K (23% of the absolute temperature; +89 K with its sign) in 11 lowest reported temperatures of growth, most of all on the nitrides, against 79 K for guessing their median. In 11 temperatures of decomposition, many only bounds and none on Cu or Ni, it was off by 264 K (51%; +264 K), or 135 K (26%; +84 K) with graphite, against 66 K. Those figures count as 650 °C the 2 that didn't grow below that, and the 7 that didn't decompose (1 with graphite).", "Against the tabulated enthalpies of 26 whole reactions of 12 precursors (halides, carbonyls and RuO₄), for each molecule of precursor, the mean absolute error was 1.57 eV (47% of the mean size) in rev-vdW-DF2, 1.59 (47%) in r²SCAN+rVV10, 1.94 (57%) in optB88-vdW and 1.76 (52%) in RPBE. Every one was too far uphill in every method, so the methods' spread doesn't show this error. VASP repeated three of them in all but RPBE, and was a further 0.05 to 0.36 eV uphill (2% to 13% of the error). In rev-vdW-DF2, 93 differences between them of over 0.3 eV (5.1 on average) were 15% off, and 95% had the right sign. So rev-vdW-DF2 missed our pass mark (0.5 eV and 15%). For 3 that burn two precursors' ligands, the mean absolute error was 5.53 eV (8.9% of the mean size) in rev-vdW-DF2, 4.46 (7.1%) in r²SCAN+rVV10, 5.67 (9.1%) in optB88-vdW and 4.88 (7.8%) in RPBE. So rev-vdW-DF2 missed our pass mark (the same).", "Against 15 barriers of small molecules on Ru, Rh, Ir and NiAl, derived from measurements (three are those of functionals that match molecular beams, one of them RPBE), the mean absolute error was 0.41 eV (46% of the mean size) in rev-vdW-DF2, 0.50 (55%) in r²SCAN+rVV10, 0.35 (39%) in optB88-vdW and 0.16 (18%) in RPBE. On average rev-vdW-DF2 put the 7 from the gas 0.56 eV (77%) too low, the 5 splittings on the surface 0.29 eV (31%) too low and the 3 recombinations 0.28 eV (22%) too high. In rev-vdW-DF2, 29 differences between them of over 0.2 eV (0.87 on average) were 58% off, and 86% had the right sign. So rev-vdW-DF2 missed our pass mark (0.2 eV and 25%, with differences under 50% off and 85% right in sign). RPBE met it. Trends between faces are barely tested. No measured case had a halogen, a precursor or a large ligand, or was on Mo or a silicide.", "Against 9 binding energies of H, O and small molecules on Ru, Rh and Ir, derived from measurements, the mean absolute error was 0.33 eV (29% of the mean size) in rev-vdW-DF2, 0.49 (43%) in r²SCAN+rVV10, 0.33 (29%) in optB88-vdW and 0.29 (25%) in RPBE. In rev-vdW-DF2, all of them were too strong. RPBE's error is mostly that of NH₃ and two alkanes, which it binds too weakly or not at all. In rev-vdW-DF2, 7 differences between them of over 0.2 eV (0.61 on average) were 25% off, and 100% had the right sign. So rev-vdW-DF2 missed our pass mark (0.2 eV and 25%, with differences under 50% off and 85% right in sign). Trends between faces are barely tested. No measured case had a halogen, a precursor or a large ligand, or was on Mo or a compound."], "this_network": {"fragments": 82, "steps": {"with a saddle": 134, "with no saddle on their lowest proposed path": 5, "with an estimated top": 2, "left out for want of a value": 1}, "layers": 16, "left_out": ["CH3OH* → CH3* + OH*"]}, "how_steps_are_given": "Each functional's list is the reaction energy and the barrier (electronic, in eV), and log10 of the rate constant per second at 200, 300 and 400 °C. All are for the bare face, and count from reactants that lie apart, so crowding changes them. A rate is the constant times each reactant's coverage, and a landing's is for one site at its dose's pressure. The bonds and the prefactor are rev-vdW-DF2's, and the prefactor goes with the electronic barrier at 300 °C. The lists of fastest steps rank only scissions, chosen transfers and desorption, and not additions or most other reverse steps, which may be faster.", "cycle": {"simulation": "rev-vdW-DF2's at 125 °C", "outcome": "unlimited growth, with solid C favoured", "its last cycle's balance for each Pt atom, to two figures, without traces but with side reactions, which an endless supply of gas can make huge": "Pt(CH3)2(CO)2(g) + 0.054 (CH3)2NNH2(g) → Pt(s) + 0.054 CH3NCH2(g) + 0.74 C2H2(g) + 2 CO(g) + 1.2 H2(g) + 0.51 CH4(g) + 0.048 NH3(g)", "doubt": "For its gases to leave at 125 °C, the model's crowding has to weaken their binding: C2H2's by at least 1.2 eV. On a real face they may stay, or react in another way.", "route": "One closed route along that cycle's net flows, for one unit of Pt. Others run beside it, so its net reaction needn't be the balance. On balance this route takes up no (CH3)2NNH2.", "net": {"reaction": "Pt(CH3)2(CO)2(g) → Pt(s) + 1/3 C2H2(g) + 2 CO(g) + 4/3 CH4(g)", "electronic energy, and free energy at 200, 300 and 400 °C with each gas at 1 bar, in eV": {"rev-vdW-DF2": [0.72, -1.02, -1.35, -1.67], "r²SCAN+rVV10": [0.78, -0.97, -1.3, -1.62], "optB88-vdW": [0.67, -1.07, -1.4, -1.72], "RPBE": [0.82, -0.93, -1.26, -1.58]}, "agreement": "The functionals agree on the sign at 300 °C, where they differ by up to 0.14 eV, or 11% of its mean size.", "by_other_methods": {"about": "Enthalpy at 298 K, partly from measurement. The gases and the solid's free atoms are in each method, in Gaussians, with rev-vdW-DF2's vibrations. The atoms condense by their elements' measured enthalpies of sublimation (CRC Handbook, 2000), and a compound forms from its elements in rev-vdW-DF2. It has no spin–orbit coupling, whose lowering of a heavy atom would put deposition further downhill. No rate or simulation uses it. Against the tabulated enthalpies of 12 reductions of gaseous halides and oxides by H₂, the mean absolute error was 0.46 eV (20% of the mean size) in ωB97M-V, 0.55 (23%) in ωB97M(2) and 0.35 (15%) in CCSD(T). So ωB97M-V missed our pass mark (0.5 eV and 15%). On the 26 reactions by which the slabs' methods were checked, the mean absolute error was 0.72 eV (21% of the mean size) in ωB97M-V, 0.85 (25%) in ωB97M(2) and 0.32 (9.4%) in CCSD(T). On the 3 that burn ligands, the mean absolute error was 1.68 eV (2.7% of the mean size) in ωB97M-V, 1.68 (2.7%) in ωB97M(2) and 0.32 (2.1%) in CCSD(T) (on the 1 that gave a value). No scored case had Rh or Ir.", "enthalpy_at_25_°C_eV": {"CCSD(T)": -0.12, "ωB97M-V": -0.46, "ωB97M(2)": 0.04}}}, "doses": [{"dose": "Pt(CH3)2(CO)2", "sum": "Pt(CH3)2(CO)2(g) → Pt(s) + 1/3 C2H2(g) + 2 CO(g) + 4/3 CH4(g)", "steps": [{"step": "Pt(CH3)2(CO)2(g) → Pt(CH3)2(CO)2*", "rev-vdW-DF2": [-2.74, 0.0, 3.7, 3.6, 3.6], "r²SCAN+rVV10": [-3.23, 0.0, 3.7, 3.6, 3.6], "optB88-vdW": [-2.74, 0.0, 3.7, 3.6, 3.6], "RPBE": [-1.11, 0.0, 3.7, 3.6, 3.6]}, {"step": "Pt(CH3)2(CO)2* → Pt(CH3)2(CO)* + CO*", "rev-vdW-DF2": [-0.3, 0.1, 12.1, 12.3, 12.5], "r²SCAN+rVV10": [-0.38, 0.07, 12.5, 12.7, 12.7], "optB88-vdW": [-0.23, 0.11, 12.0, 12.2, 12.4], "RPBE": [-0.32, 0.09, 12.3, 12.5, 12.6], "bonds_at_the_saddle": "Pt–C 2.56 Å", "log10_prefactor": 13.2}, {"step": "Pt(CH3)2(CO)* → Pt(CH3)2* + CO*", "rev-vdW-DF2": [-0.24, 0.25, 9.9, 10.4, 10.7], "r²SCAN+rVV10": [-0.27, 0.19, 10.6, 11.0, 11.2], "optB88-vdW": [-0.21, 0.23, 10.1, 10.5, 10.9], "RPBE": [-0.26, 0.27, 9.7, 10.2, 10.6], "bonds_at_the_saddle": "Pt–C 2.80 Å", "log10_prefactor": 12.6}, {"step": "Pt(CH3)2* → Pt(CH3)* + CH3*", "note": "Its lowest proposed path had no saddle. Any further barrier is the height of a pose on that path over the lowest one.", "rev-vdW-DF2": [-0.04, 0.41, 8.5, 9.1, 9.6], "r²SCAN+rVV10": [-0.14, 0.34, 9.2, 9.8, 10.2], "optB88-vdW": [-0.01, 0.45, 8.0, 8.8, 9.3], "RPBE": [0.06, 0.61, 6.4, 7.4, 8.2], "log10_prefactor": 12.8}, {"step": "CO* → CO(g)", "times": "2", "rev-vdW-DF2": [1.92, 1.92, -3.7, -0.2, 2.2], "r²SCAN+rVV10": [2.15, 2.15, -6.1, -2.2, 0.5], "optB88-vdW": [1.82, 1.82, -2.6, 0.7, 2.9], "RPBE": [1.41, 1.41, 1.8, 4.3, 6.0], "log10_prefactor": 16.7}, {"step": "CH3* → CH2* + H*", "times": "2/3", "rev-vdW-DF2": [0.09, 0.7, 5.6, 6.7, 7.5], "r²SCAN+rVV10": [-0.02, 0.63, 6.4, 7.3, 8.0], "optB88-vdW": [0.22, 0.83, 4.2, 5.6, 6.5], "RPBE": [0.28, 0.88, 3.7, 5.2, 6.2], "bonds_at_the_saddle": "C–H 1.54 Å", "log10_prefactor": 12.9}, {"step": "CH2* → CH* + H*", "times": "2/3", "rev-vdW-DF2": [-0.62, 0.18, 12.1, 12.3, 12.4], "r²SCAN+rVV10": [-0.77, 0.08, 13.0, 13.1, 13.1], "optB88-vdW": [-0.5, 0.28, 11.0, 11.3, 11.6], "RPBE": [-0.52, 0.27, 11.2, 11.5, 11.7], "bonds_at_the_saddle": "C–H 1.35 Å", "log10_prefactor": 13.9}, {"step": "Pt(CH3)* + H* → Pt* + CH4*", "note": "Its top is the highest of several saddles.", "rev-vdW-DF2": [0.35, 0.47, 7.8, 8.8, 9.5], "r²SCAN+rVV10": [0.49, 0.62, 6.2, 7.5, 8.4], "optB88-vdW": [0.21, 0.42, 8.3, 9.2, 9.9], "RPBE": [0.16, 0.35, 9.1, 9.8, 10.4], "bonds_at_the_saddle": "Pt–C 2.13 Å, C–H 1.56 Å", "log10_prefactor": 12.9}, {"step": "CH3* + H* → CH4*", "times": "1/3", "rev-vdW-DF2": [0.12, 0.78, 4.8, 6.3, 7.3], "r²SCAN+rVV10": [0.29, 0.86, 3.9, 5.6, 6.8], "optB88-vdW": [0.03, 0.81, 4.5, 6.1, 7.2], "RPBE": [-0.21, 0.77, 4.9, 6.4, 7.5], "bonds_at_the_saddle": "C–H 1.48 Å", "log10_prefactor": 13.2}, {"step": "CH4* → CH4(g)", "times": "4/3", "rev-vdW-DF2": [0.15, 0.15, 11.4, 11.5, 11.6], "r²SCAN+rVV10": [0.21, 0.21, 10.8, 11.0, 11.1], "optB88-vdW": [0.19, 0.19, 11.0, 11.1, 11.2], "RPBE": [-0.11, 0.0, 13.0, 13.1, 13.1], "log10_prefactor": 12.9}, {"step": "2 CH* → C2H2*", "times": "1/3", "note": "Its lowest proposed path had no saddle. Any further barrier is the height of a pose on that path over the lowest one.", "rev-vdW-DF2": [0.65, 1.58, -3.9, -0.9, 1.2], "r²SCAN+rVV10": [0.79, 1.68, -5.0, -1.8, 0.4], "optB88-vdW": [0.61, 1.58, -3.9, -0.9, 1.2], "RPBE": [0.66, 1.61, -4.2, -1.2, 0.9], "log10_prefactor": 13.0}, {"step": "C2H2* → C2H2(g)", "times": "1/3", "rev-vdW-DF2": [2.7, 2.7, -10.9, -6.0, -2.6], "r²SCAN+rVV10": [3.07, 3.07, -14.9, -9.3, -5.4], "optB88-vdW": [2.54, 2.54, -9.2, -4.6, -1.4], "RPBE": [1.91, 1.91, -2.5, 0.9, 3.3], "log10_prefactor": 17.7}, {"step": "Pt* → Pt(s)", "reaction_energy_eV": {"rev-vdW-DF2": -1.16, "r²SCAN+rVV10": -1.13, "optB88-vdW": -1.11, "RPBE": -1.03}}]}]}, "competing_reactions": {"fastest_steps_of_each_reactant_and_ligand": {"Pt(CH3)2(CO)2*": [{"step": "Pt(CH3)2(CO)2* → Pt(CH3)2(CO)* + CO*", "values": "as above"}, {"step": "Pt(CH3)2(CO)2* → Pt(CH3)(CO)2* + CH3*", "rev-vdW-DF2": [-0.27, 0.73, 5.4, 6.6, 7.5], "r²SCAN+rVV10": [-0.44, 0.62, 6.5, 7.6, 8.3], "optB88-vdW": [-0.19, 0.81, 4.5, 5.9, 6.9], "RPBE": [-0.17, 0.99, 2.6, 4.4, 5.6], "bonds_at_the_saddle": "Pt–C 2.30 Å", "log10_prefactor": 13.1}, {"step": "Pt(CH3)2(CO)2* + H* → Pt(CH3)(CO)2* + CH4*", "rev-vdW-DF2": [-0.14, 0.83, 4.7, 6.3, 7.4], "r²SCAN+rVV10": [-0.14, 0.89, 4.0, 5.7, 6.9], "optB88-vdW": [-0.16, 0.85, 4.4, 6.0, 7.2], "RPBE": [-0.38, 0.86, 4.4, 6.0, 7.1], "bonds_at_the_saddle": "Pt–C 2.30 Å, C–H 1.54 Å", "log10_prefactor": 13.6}, {"step": "Pt(CH3)2(CO)2* → Pt(CH3)2(CO)2(g)", "rev-vdW-DF2": [2.74, 2.74, -10.2, -5.3, -1.9], "r²SCAN+rVV10": [3.23, 3.23, -15.4, -9.6, -5.5], "optB88-vdW": [2.74, 2.74, -10.3, -5.3, -1.9], "RPBE": [1.11, 1.11, 7.2, 9.0, 10.3], "log10_prefactor": 18.8}], "(CH3)2NNH2*": [{"step": "(CH3)2NNH2* → N(CH3)2* + NH2*", "note": "Its lowest proposed path had no saddle. Any further barrier is the height of a pose on that path over the lowest one.", "rev-vdW-DF2": [-0.33, 0.59, 8.9, 9.9, 10.7], "r²SCAN+rVV10": [-0.56, 0.58, 8.9, 10.0, 10.7], "optB88-vdW": [-0.28, 0.57, 9.0, 10.0, 10.8], "RPBE": [0.02, 0.77, 6.9, 8.3, 9.3], "log10_prefactor": 15.1}, {"step": "(CH3)2NNH2* → CH3N(CH3)NH* + H*", "rev-vdW-DF2": [-0.01, 0.88, 4.0, 5.4, 6.4], "r²SCAN+rVV10": [-0.28, 0.82, 4.7, 6.0, 6.9], "optB88-vdW": [0.12, 0.92, 3.6, 5.1, 6.1], "RPBE": [0.44, 1.17, 0.9, 2.9, 4.2], "bonds_at_the_saddle": "N–H 1.64 Å", "log10_prefactor": 13.2}, {"step": "(CH3)2NNH2* → (CH3)2NNH2(g)", "rev-vdW-DF2": [1.74, 1.74, -0.5, 2.6, 4.7], "r²SCAN+rVV10": [1.99, 1.99, -3.1, 0.4, 2.8], "optB88-vdW": [1.76, 1.76, -0.7, 2.4, 4.5], "RPBE": [0.61, 0.61, 11.6, 12.6, 13.1], "log10_prefactor": 17.9}], "CH3*": [{"step": "CH3* → CH2* + H*", "values": "as above"}, {"step": "CH3* → CH3(g)", "rev-vdW-DF2": [2.28, 2.28, -7.2, -3.2, -0.5], "r²SCAN+rVV10": [2.24, 2.24, -6.8, -2.9, -0.2], "optB88-vdW": [2.25, 2.25, -6.9, -3.0, -0.3], "RPBE": [1.75, 1.75, -1.6, 1.4, 3.5], "log10_prefactor": 16.8}], "CO*": [{"step": "CO* → CO(g)", "values": "as above"}, {"step": "CO* → C* + O*", "rev-vdW-DF2": [1.74, 3.55, -25.0, -18.5, -13.9], "r²SCAN+rVV10": [1.47, 3.54, -24.9, -18.4, -13.8], "optB88-vdW": [1.81, 3.63, -25.8, -19.2, -14.5], "RPBE": [2.13, 3.86, -28.3, -21.2, -16.2], "bonds_at_the_saddle": "C–O 1.90 Å", "log10_prefactor": 12.7}]}, "the_precursor_alone": {"about": "One dose and purge of the precursor on the clean face at 400 °C, in rev-vdW-DF2's simulation.", "gases_given_off_less_taken_up_per_nm2": {"CO(g)": 50000, "H2(g)": 35000, "C2H2(g)": 20000, "CH4(g)": 10000, "C2H4(g)": 13}, "left_on_each_nm2": {"C*": 3.7, "C2*": 0.81, "CHC*": 0.075}, "one_of_its_routes": "Pt(CH3)2(CO)2(g) → Pt(s) + 1/2 C2H2(g) + 2 CO(g) + 1/2 H2(g) + CH4(g)", "steps": [{"step": "Pt(CH3)2(CO)2(g) → Pt(CH3)2(CO)2*", "values": "as above"}, {"step": "Pt(CH3)2(CO)2* → Pt(CH3)2(CO)* + CO*", "values": "as above"}, {"step": "Pt(CH3)2(CO)* → Pt(CH3)2* + CO*", "values": "as above"}, {"step": "Pt(CH3)2* → Pt(CH3)* + CH3*", "values": "as above"}, {"step": "CO* → CO(g)", "times": "2", "values": "as above"}, {"step": "CH3* → CH2* + H*", "values": "as above"}, {"step": "CH2* → CH* + H*", "values": "as above"}, {"step": "Pt(CH3)* + H* → Pt* + CH4*", "values": "as above"}, {"step": "CH4* → CH4(g)", "values": "as above"}, {"step": "2 CH* → C2H2*", "times": "1/2", "values": "as above"}, {"step": "C2H2* → C2H2(g)", "times": "1/2", "values": "as above"}, {"step": "2 H* → H2*, with no saddle by assumption", "times": "1/2", "note": "Many starts of H2* fell apart as they relaxed on the learned potential PET-MAD, so the simulation lets it split and rejoin with no saddle, beside any path that has one. DFT didn't test that.", "reaction_energy_eV": {"rev-vdW-DF2": 0.86, "r²SCAN+rVV10": 1.13, "optB88-vdW": 0.69, "RPBE": 0.65}}, {"step": "H2* → H2(g)", "times": "1/2", "rev-vdW-DF2": [0.06, 0.06, 11.6, 11.6, 11.5], "r²SCAN+rVV10": [0.08, 0.08, 11.4, 11.4, 11.3], "optB88-vdW": [0.07, 0.07, 11.5, 11.5, 11.4], "RPBE": [-0.04, 0.0, 12.7, 12.4, 12.3], "log10_prefactor": 12.1}, {"step": "Pt* → Pt(s)", "values": "as above"}]}, "by_thermodynamics": {"about": "Each reactant's most favourable overall reaction by itself or with the film, whatever its rate, among the calculated solids and this network's gases, by rev-vdW-DF2's free energy at 300 °C.", "Pt(CH3)2(CO)2": {"reaction": "Pt(CH3)2(CO)2(g) → Pt(s) + 3/2 C(s) + CO2(g) + 3/2 CH4(g)", "electronic energy, and free energy at 200, 300 and 400 °C with each gas at 1 bar, in eV": {"rev-vdW-DF2": [-2.82, -3.36, -3.47, -3.57], "r²SCAN+rVV10": [-2.94, -3.48, -3.59, -3.69], "optB88-vdW": [-2.75, -3.29, -3.4, -3.5], "RPBE": [-2.19, -2.73, -2.84, -2.94]}, "agreement": "The functionals agree on the sign at 300 °C, where they differ by up to 0.75 eV, or 23% of its mean size."}, "(CH3)2NNH2": {"reaction": "(CH3)2NNH2(g) → N2(g) + 2 CH4(g)", "electronic energy, and free energy at 200, 300 and 400 °C with each gas at 1 bar, in eV": {"rev-vdW-DF2": [-1.71, -3.26, -3.54, -3.81], "r²SCAN+rVV10": [-1.76, -3.32, -3.59, -3.87], "optB88-vdW": [-1.83, -3.38, -3.66, -3.94], "RPBE": [-2.3, -3.86, -4.13, -4.41]}, "agreement": "The functionals agree on the sign at 300 °C, where they differ by up to 0.59 eV, or 16% of its mean size."}}, "decomposition_in_the_gas": {"method": "Single points in Gaussian bases in our DFT code, on PBE0-D3(BJ) structures, for the single steps that a search with the learned potential OrbMol-v2 found likeliest. Saddles have transition-state theory's rates, and bonds that break without one a ceiling, from rejoining at every collision. The rates are for 10 Pa of the vapour in 100 Pa of N2, and are forward ones alone, so less is lost where the products rejoin. Surfaces, chains and routes of several steps aren't counted, and can be far faster. Against 5 measured rates of silanes' and aluminium alkyls' eliminations at high pressure, the rates were off by a mean factor of 18.1 in ωB97M-V, 19.8 in PBE0-D3(BJ) and 86.0 in r²SCAN-D4. As free-energy barriers, in ωB97M-V, 8 differences between them of over 0.2 eV (0.68 on average) were 29% off, and 100% had the right sign. So ωB97M-V missed our pass mark (tenfold, with differences under 50% off and 85% right in sign). No transition metal's rate was checked, nor the slowing at low pressure. These rates aren't in the simulation.", "Pt(CH3)2(CO)2": {"fastest_at_400_°C": "Pt(CH3)2(CO)2 → Pt(CH3)2(CO) + CO", "log10 of a ceiling on the calculated channels' forward rate per second at 200, 300 and 400 °C": {"ωB97M-V": [2.3, 4.1, 5.1], "PBE0-D3(BJ)": [1.0, 3.3, 4.6], "r²SCAN-D4": [0.5, 3.0, 4.4], "ωB97M(2)": [1.6, 3.6, 4.8], "CCSD(T)": [2.5, 4.2, 5.2]}}, "(CH3)2NNH2": {"fastest_at_400_°C": "(CH3)2NNH2 → N(CH3)2 + NH2", "log10 of a ceiling on the calculated channels' forward rate per second at 200, 300 and 400 °C": {"ωB97M-V": [-9.6, -4.9, -1.7], "PBE0-D3(BJ)": [-8.5, -4.0, -1.1], "r²SCAN-D4": [-6.3, -2.5, 0.1], "ωB97M(2)": [-10.2, -5.3, -2.0], "CCSD(T)": [-9.4, -4.7, -1.6]}}}}, "simulated_growth": {"about": "Simulated every 25 °C. Growth is the metal's atoms a nm² in the last cycle, and counts from 0.15. It's unlimited, as in chemical vapour deposition, if it's over 30 or if a dose of the precursor by itself still deposits over a quarter as much after 200 to 1,900 s of it, on the shared steps, which lack any traps or routes that this cycle's add. That deposit may then still be changing, by tenfold or more. What one reactant deposits otherwise is named at about that share, and etching is a net loss of the metal. Such rates assume an endless supply of gas. Self-limited growth needn't be saturated, since the cycle may clear the residues that stop a reactant by itself. A window is where growth is self-limited, the metal's share of the deposit is within 9 at.% of the film's, the precursor doesn't go on depositing with its residues, and no foreign solid is named. One is named only if it's favoured at the end of every dose (in unlimited growth, of the precursor's), among the elements and the incomplete set of compounds, nearly all binary, that were calculated. The face also has to hold over one atom a nm² of each of its foreign elements, even if only in whole ligands, so a solid may be favoured within a window too. Of several, the one that gains most for each of its atoms is named, though another may be more stable. Wherever growth passed those tests as self-limited, up to five cycles were also run with the precursor's dose 100 times as long, and likewise with that of any co-reactant with Al or Zn. The precursor's part of a deposit is its metal, and that co-reactant's is all the rest. Unless that part was then under 4.5 atoms a nm², or under 7.5 times the usual growth, whole runs followed with the dose 10 and 100 times as long, and one that swings gives its mean. A rise from one length to the next is steep if each usual dose's length adds over 0.15 atoms a nm², and over a quarter of the usual growth. Growth doesn't count as self-limited where that part passes 45 atoms a nm² (80 for the precursor on a metal, with a co-reactant of Si or B, or with one of Al or Zn where the precursor alone deposits under 0.15) with or after a steep rise, even if it then levels off. Where the hundredfold dose gave under 45, but over 13.5 and over 22.5 times the usual growth, a dose 1,000 times as long was run too, which counts only if its own rise is steep. All those runs start from the clean face, which a longer dose can poison sooner, so a rise can be missed. The amounts are given up to 400 °C, and not for the further runs. All four functionals put every checked deposition from a halide, a carbonyl or RuO4 too far uphill, by about half of its enthalpy's mean size, so a lack of growth, or etching, may be false even where they agree.", "doubt": "The precursor's carbon has no sink in the model's main runs, so any that stays shuts the face, and limits the growth by assumption. A lack of deposition by the precursor alone, or a window's upper end, is therefore no sign that it's stable. In the other limit, if its carbon can also become graphite with no barrier, which may be too easy, the precursor alone first goes on depositing at 125 °C in rev-vdW-DF2. Only bare C atoms and chains become graphite, so any other fragments can jam the face, and delay that by over 100 K. ", "rev-vdW-DF2": {"outcomes": {"50 to 100 °C": "no growth of Pt, with solid C favoured", "125 to 175 °C": "unlimited growth, with solid C favoured", "200 °C": "no growth of Pt, with solid C favoured", "225 to 650 °C": "unlimited growth, with solid C favoured"}, "°C": [100, 150, 200, 250, 300, 350, 400], "Pt in a cycle": [0.07, 1.1], "Pt from the precursor alone, with no sink for its carbon": [0.071, 1.4, 34, 380, 2500], "Pt from the precursor alone, if its residues can form solids, and its carbon graphite, with no barrier": [0.071, 1.4, 38, 430, 3200, 17000, 66000], "still_changing_in_the_last_cycle": "175 to 200 °C", "earlier_cycles_that_did_grow_where_the_last_doesn't,_if_ten_or_more": {"50 °C": 19, "200 °C": 84}, "C left in broken ligands by its first dose": [10, 11, 11, 11, 9.7], "at_100_°C_where_the_cycles_give_no_growth": {"left_on_each_nm2": {"CH2C*": 5.1, "N*": 4.8, "NH*": 0.47, "CH3C*": 0.26}, "most_limiting_step": "C2H2* → C2H2(g), in the dose and purge of Pt(CH3)2(CO)2. Its barrier on the bare face is 2.70 eV. Made ten times faster both ways, it raises the growth a few cycles later from 0.07 to 0.14, the most of 18 tried that pile up no residue. Over the last 20 of 200 more cycles the mean growth is 0.14 with that haste, and 0.07 without."}}, "r²SCAN+rVV10": {"outcomes": {"50 to 100 °C": "no growth of Pt, with solid C favoured", "125 to 650 °C": "unlimited growth, with solid C favoured"}, "°C": [100, 150, 200, 250, 300, 350, 400], "Pt in a cycle": [0.12, 1.5, 10, 1800], "Pt from the precursor alone, with no sink for its carbon": [0.077, 1.4, 6.0, 92, 670, 1900], "Pt from the precursor alone, if its residues can form solids, and its carbon graphite, with no barrier": [0.078, 1.5, 17, 190, 10000], "still_changing_in_the_last_cycle": "50 to 75 and 200 to 225 °C", "earlier_cycles_that_did_grow_where_the_last_doesn't,_if_ten_or_more": {"50 °C": 30, "75 °C": 20, "100 °C": 15}, "C left in broken ligands by its first dose": [7.0, 12, 11, 11, 12, 10, 9.3], "at_100_°C_where_the_cycles_give_no_growth": {"left_on_each_nm2": {"NH*": 3.8, "N*": 1.6, "H*": 1.4}, "most_limiting_step": "Pt(CH3)2(CO)2* → Pt(CH2)(CH3)(CO)2* + H*, in the dose and purge of Pt(CH3)2(CO)2. Its barrier on the bare face is 0.72 eV. Made ten times faster both ways, it raises the growth a few cycles later from 0.12 to 0.29, the most of 17 tried that pile up no residue. Over the last 20 of 200 more cycles the mean growth is 0.26 with that haste, and 0.12 without."}}, "optB88-vdW": {"outcomes": {"50 to 125 °C": "no growth of Pt, with solid C favoured", "150 to 175 °C": "unlimited growth, with solid C favoured", "200 °C": "no growth of Pt, with solid C favoured", "225 to 650 °C": "unlimited growth, with solid C favoured"}, "°C": [100, 150, 200, 250, 300, 350, 400], "Pt in a cycle": [0.079, 0.67, 0.082, 2700, 14000], "Pt from the precursor alone, with no sink for its carbon": [0.12, 85, 940, 5900, 22000], "Pt from the precursor alone, if its residues can form solids, and its carbon graphite, with no barrier": [0.12, 3.2, 92, 1000, 6800, 32000, 90000], "still_changing_in_the_last_cycle": "50 to 75 and 175 to 200 °C", "earlier_cycles_that_did_grow_where_the_last_doesn't,_if_ten_or_more": {"50 °C": 11, "75 °C": 59, "100 °C": 19, "125 °C": 52, "200 °C": 67}, "C left in broken ligands by its first dose": [11, 11, 11, 11, 9.9, 6.0], "at_125_°C_where_the_cycles_give_no_growth": {"left_on_each_nm2": {"CH2C*": 5.2, "CNH2*": 0.19}, "most_limiting_step": "2 CH* → C2H2*, in the dose and purge of Pt(CH3)2(CO)2. Its barrier on the bare face is 1.58 eV. Made ten times faster both ways, it raises the growth a few cycles later from 0.15 to 0.58, the most of 25 tried that pile up no residue. Over the last 20 of 200 more cycles the mean growth is 0.54 with that haste, and 0.14 without."}}, "RPBE": {"outcomes": {"50 to 75 °C": "no growth of Pt, with solid C favoured", "100 to 650 °C": "unlimited growth, with solid C favoured"}, "°C": [100, 150, 200, 250, 300, 350, 400], "Pt in a cycle": [0.19, 0.96, 4.7, 65, 98, 370, 1100], "Pt from the precursor alone, with no sink for its carbon": [0.14, 0.5, 1.5, 34, 100, 380, 1100], "Pt from the precursor alone, if its residues can form solids, and its carbon graphite, with no barrier": [0.14, 1.8, 22, 180, 840, 4500, 22000], "still_changing_in_the_last_cycle": "150 to 175 °C", "C left in broken ligands by its first dose": [4.7, 4.4, 3.9, 6.0, 3.0, 3.2], "at_75_°C_where_the_cycles_give_no_growth": {"left_on_each_nm2": {"CH*": 4.7}, "most_limiting_step": "2 CH* → C2H2*, in the dose and purge of Pt(CH3)2(CO)2. Its barrier on the bare face is 1.61 eV. Made ten times faster both ways, it raises the growth a few cycles later from 0.051 to 0.16, the most of 13 tried that pile up no residue. Over the last 20 of 200 more cycles the mean growth is 0.17 with that haste, and 0.051 without."}}, "rev-vdW-DF2, if every adsorbate crowds every other": {"50 °C": "no growth of Pt, with solid C favoured", "75 °C": "unlimited growth, with solid C favoured", "100 to 150 °C": "self-limited growth, with solid C favoured", "175 °C": "growth, with solid C favoured; the deposit rises steeply with a longer dose of Pt(CH3)2(CO)2, to several layers", "200 to 650 °C": "unlimited growth, with solid C favoured"}}, "one_simulated_cycle": {"about": "Cycle 100 of rev-vdW-DF2's simulation at 125 °C, on each nm². Only the largest amounts are given.", "doses": [{"dose": "Pt(CH3)2(CO)2", "gases_given_off_less_taken_up": {"CO(g)": 0.39, "Pt(CH3)2(CO)2(g)": -0.2, "H2(g)": 0.16, "C2H2(g)": 0.13, "CH4(g)": 0.1}, "left_after_its_purge": {"N*": 5.3, "CH2C*": 5.2, "CH3C*": 0.15, "NH*": 0.14, "CH*": 0.097}}, {"dose": "(CH3)2NNH2", "gases_given_off_less_taken_up": {"H2(g)": 0.079, "C2H2(g)": 0.015, "(CH3)2NNH2(g)": -0.011, "CH3NCH2(g)": 0.01, "NH3(g)": 0.0093}, "left_after_its_purge": {"N*": 5.4, "CH2C*": 5.3, "NH*": 0.095, "CH3C*": 0.052}}]}, "simulated_window_up_to_400_°C": {"rev-vdW-DF2": "none", "r²SCAN+rVV10": "none", "optB88-vdW": "none", "RPBE": "none", "agreement": "No functional has one.", "rev-vdW-DF2, if every adsorbate crowds every other": "none", "rev-vdW-DF2, if the steps whose tops weren't found have no barrier": "none"}}